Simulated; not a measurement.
{"formula": "PbFeO(BO3)", "space_group": "Pnma", "property": "the elastic constants, and the bulk, shear and Young's moduli", "method": {"name": "small strains, starting from the crystal as relaxed in optB88-vdW", "program": "VASP 6.6.1", "run_in": "optB88-vdW", "as_run": ["VASP strained the relaxed crystal, in optB88-vdW."], "by_quantity": ["bulk modulus: optB88-vdW, Hill's mean"], "in_general": "The cell is strained slightly along each independent direction, its atoms are relaxed, and the elastic constants are read from the stresses, in the ground state's own method and magnetic order. The moduli are Hill's means for a dense polycrystal at 0 K. They say how a perfect crystal gives at first, and nothing of when it yields or breaks. Our DFT code, VASP or ABINIT gives the forces and stresses, and our own scripts fit the constants to them. Outside our DFT code they also relax the atoms, and they correct VASP's stress for its cutoff."}, "notes": ["VASP strained the relaxed crystal, in optB88-vdW."], "structure": {"cell": {"a": 6.591, "b": 5.952, "c": 8.819}, "sites": [["Pb", "4c", 0.0175, 0.25, 0.3494], ["Fe", "4a", 0, 0, 0], ["B", "4c", 0.2816, 0.25, 0.7619], ["O", "4c", 0.2068, 0.25, 0.909], ["O", "4c", 0.3866, 0.25, 0.3997], ["O", "8d", 0.1789, 0.5467, 0.1895]], "relaxed_in": "optB88-vdW", "starting_structure": "a measured one from the Crystallography Open Database"}, "values": {"bulk_modulus_in_GPa": 75, "shear_modulus_in_GPa": 39, "Young's_modulus_in_GPa": 99}, "notes_on_the_results": {"notes": ["Elastic constants in GPa (atoms relaxed under strains of about 1%, x along a and y in the plane of a and b): C₁₁ = 76.2, C₁₂ = 37.8, C₁₃ = 67.6, C₂₂ = 168, C₂₃ = 73.3, C₃₃ = 146, C₄₄ = 65.0, C₅₅ = 46.7, C₆₆ = 31.2.", "A polycrystal, by Hill's mean: bulk modulus 75.3 GPa, shear modulus 38.5 GPa, Young's modulus 98.7 GPa, Poisson's ratio 0.28."]}, "run_times": {"this_calculation": ["The learned potential PET-OMat, finite-difference Hessian to precondition DFT's relaxation, 7 runs (28 atoms): 11 to 13 s each on 4 vCPUs (AMD EPYC), summing to 84 s.", "VASP, optB88-vdW relaxation in a fixed cell for the elastic constants, 7 runs (28 atoms, 630 k-points, spin-polarised): from 84 min (2 steps) to 7.0 h (5 steps) on 32 vCPUs, summing to 31 h.", "VASP, optB88-vdW single point for the elastic constants (28 atoms, 630 k-points, spin-polarised): 57 min on 32 vCPUs (AMD EPYC).", "Together these used 1008 vCPU-hours."]}}